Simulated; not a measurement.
{"formula": "Ba3CaPb2", "space_group": "Ibam", "property": "Bader charges", "method": {"name": "r²SCAN, with Bader's analysis of the density", "program": "our DFT code", "known_error": "In our tests on over 100 crystals, our DFT code's and VASP's mean charges of an element differed by 0.01 e in the median, and by about 0.3 e at most, in perchlorates, where our DFT code's match a calculation with all the electrons."}, "notes": ["Sites are numbered by element in the order of the structure's list, and are given only where an element's atoms differ by 0.05 e or more.", "A Bader charge is not an oxidation state: in a salt it's usually smaller, and in an alloy it also counts how the atoms share the space.", "Our own script averages the atoms' charges, and gives any maximum of the density on a bond between two like atoms of a non-metal or metalloid to those atoms.", "The values leave out spin–orbit coupling.", "The remaining notes are on the crystal's structure and ground state.", "Without spin–orbit coupling, the gap in r²SCAN of a compound of Pb, Bi or Po can be far wider than the real one, as it is in PbTe and Bi₂Te₃.", "With spin–orbit coupling a gap in r²SCAN is usually too narrow, so it needn't be nearer the real one than the gap without."], "values": {"mean_charges_e": {"Ba": 1.12, "Ca": 1.28, "Pb": -2.32}, "charges_of_unlike_sites_e": {"Ba1": 1.03, "Ba2": 1.17}, "mean_basin_volumes_Å3": {"Ba": 36.1, "Ca": 17.9, "Pb": 68.8}}, "structure": {"cell": {"a": 8.034, "b": 17.207, "c": 7.632}, "sites": [["Ba", "4a", 0, 0, 0.25], ["Ba", "8j", 0.2113, 0.3164, 0], ["Ca", "4b", 0.5, 0, 0.25], ["Pb", "8j", 0.2268, 0.6164, 0]], "relaxed_in": "r²SCAN", "starting_structure": "a calculated one from the Alexandria database"}, "ground_state": {"method": "r²SCAN", "program": "our DFT code", "energy_above_hull_meV_per_atom": 56, "magnetic_order": "none"}, "run_times": {"this_property": ["Our DFT code, r²SCAN single point with Bader charges (12 atoms, 75 k-points): 66 s on 4 vCPUs (Intel Xeon)."]}}